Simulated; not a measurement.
{"formula": "Rb5CoO2Se", "space_group": "P4/mmm", "property": "altermagnetism and spin splitting", "method": {"name": "r²SCAN+rVV10", "program": "dft", "known_error": "Its classing of a given order agreed with a second analysis for all 137 antiferromagnets in our tests, so it is as sure as the calculated order and structure."}, "notes": ["In the calculated order, spins are opposed in all of the Co–Co pairs at 5.53 Å and in none at 7.82 Å. The real crystal's pattern can be another.", "The remaining notes are on the crystal's structure and ground state.", "Without a U, the gap in r²SCAN+rVV10 of a compound with moments on an open d shell can be several times too narrow.", "r²SCAN+rVV10 can choose the wrong magnetic order, or give one to a crystal that really has none."], "structure": {"cell": {"a": 5.531, "c": 8.994}, "sites": [["Rb", "1a", 0, 0, 0], ["Rb", "4i", 0, 0.5, 0.2645], ["Co", "1b", 0, 0, 0.5], ["O", "2g", 0, 0, 0.3072], ["Se", "1c", 0.5, 0.5, 0]], "relaxed_in": "r²SCAN+rVV10", "starting_structure": "a calculated one from the Alexandria database"}, "values": {"is_altermagnet": false, "largest_spin_moment_within_a_sphere_μB": 1.69}, "ground_state": {"method": "r²SCAN+rVV10", "program": "dft", "energy_above_hull_meV_per_atom": 0, "magnetic_order": "antiferromagnetic"}, "notes_on_the_results": {"notes": ["It isn't an altermagnet, since a translation takes one spin's atoms to the other's, which makes the two spins' bands the same at every k-point. None of the orders that were searched is one."]}}